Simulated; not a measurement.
{"formula": "KBi2CuS4", "space_group": "Cmc2_1", "property": "point defect", "of": {"defect": "N on S's site", "site": ["S", "4a", 0, 0.2671, 0.6431]}, "method": {"name": "HSE06 supercell at one k-point, with the atoms held where r²SCAN left them after a search in PBEsol, and corrected for its size", "program": "VASP 6.6.1, with our DFT code for the band gap and the permittivities, and pydefect 0.10.1 for the correction", "known_error": "Only two deep acceptors' levels were checked, which were 0.06 and 0.13 eV deeper than measured; it binds localised holes less deeply than our study in r²SCAN, by up to 2 eV in the widest gaps."}, "notes": ["Only the nearest neighbours are listed, so longer bonds may be left out.", "The remaining notes are on the crystal's structure and ground state.", "The ground state's two gaps alone don't show whether spin–orbit coupling has inverted the bands.", "r²SCAN puts Cu's and Ag's filled d levels too high, so such a compound's gap is typically 0.6 to 1.1 eV too narrow, and can close.", "With spin–orbit coupling a gap in r²SCAN is usually too narrow, unless the bands are inverted, so it needn't be nearer the real one than the gap without."], "caution": "Some of these results are doubtful; see the notes after them.", "structure": {"cell": {"a": 4.022, "b": 13.821, "c": 14.33}, "sites": [["K", "4a", 0, 0.1112, 0], ["Bi", "4a", 0, 0.3493, 0.2098], ["Bi", "4a", 0, 0.3817, 0.827], ["Cu", "4a", 0, 0.1486, 0.5262], ["S", "4a", 0, 0.0158, 0.78], ["S", "4a", 0, 0.2546, 0.373], ["S", "4a", 0, 0.2671, 0.6431], ["S", "4a", 0, 0.4289, 0.0065]], "relaxed_in": "r²SCAN", "starting_structure": "a measured one from the Crystallography Open Database"}, "values": {"host_band_gap_eV": 1.5, "stable_charges": [1, 0, -1], "further_charges_may_be_stable": true, "transition_levels": [{"charges": "+1/0", "above_valence_band_eV": 0.02, "below_conduction_band_eV": 1.48}, {"charges": "0/-1", "above_valence_band_eV": 0.26, "below_conduction_band_eV": 1.24}]}, "ground_state": {"method": "r²SCAN", "program": "our DFT code", "energy_above_hull_meV_per_atom": 1, "magnetic_order": "none"}, "notes_on_the_results": {"notes": ["Charges from +1 to −1 were calculated, in a supercell of 80 atoms whose images lie 12.2 Å apart. There, at one mean-value k-point, away from Γ, VASP relaxed 13 defect structures with PBEsol, and then, with r²SCAN, the best at each charge that the defect held. A relaxation stops, often at its first step in the second functional, once it is predicted to gain under 4 meV more in the first or 8 meV in the second, and that gain is counted. One that runs out of steps may have up to 50 meV left. The size correction (after Kumagai and Oba) uses a static permittivity of 30 to over 200 by axis. Of three sites it is on the one that is lowest at a charge of −1, by 0.27 and 0.43 eV in PBEsol. Its other charges were started only there, and on another site its levels may differ. Of the four sites that S has, only three were calculated.", "VASP then ran HSE06 on three of the defect's structures and on the perfect cell, with the atoms held. Those are the states that were stable in r²SCAN or might become so, and the hybrid hasn't tested any other charge. The valence-band top is the perfect cell's highest level, moved by r²SCAN's step from its k-point to the true top, and the gap of 1.5 eV is HSE06's by our DFT code. These values leave out spin–orbit coupling, which narrows the ground state's gap by 0.58 eV.", "As the Fermi level rises through the gap, the defect's charge goes from +1 to 0, then −1. (+1/0) lies 0.02 eV above the valence-band top and 1.48 eV below the conduction-band bottom. (0/−1) lies 0.26 eV above the valence-band top and 1.24 eV below the conduction-band bottom.", "Counting from the valence-band top, the study from r²SCAN's energies, in the same gap, has (0/−1) at 0.21 eV. That study's energy at a charge of 0 isn't plain r²SCAN's, whose self-interaction tends to spread a carrier. The trapped hole's energy is taken from its orbital, as calculated in the same structure without that carrier.", "At a charge of −1, it has 3 Bi at 2.24 to 2.31 Å, where S had 1 Cu at 2.34 Å, 3 Bi at 2.75 to 3.08 Å and 2 K at 3.33 Å (of which 2 K are now 3.69 Å away and 1 Cu is now 3.04 Å away), and lies 0.6 Å off the site. At a charge of 0, with one unpaired electron and 66% of the atoms' spin on one Cu and one N, it has 1 Cu at 2.01 Å and 3 Bi at 2.24 to 3.10 Å, where S had 1 Cu at 2.34 Å, 3 Bi at 2.75 to 3.08 Å and 2 K at 3.33 Å (of which 2 K are now 3.61 Å away), and lies 0.5 Å off the site. At a charge of +1, it has 1 S at 1.80 Å and 3 Bi at 2.30 to 2.65 Å, where S had 1 Cu at 2.34 Å, 3 Bi at 2.75 to 3.08 Å and 2 K at 3.33 Å (of which 2 K are now 4.22 to 4.70 Å away and 1 Cu is now 3.75 Å away), and lies 1.4 Å off the site, and one S atom has moved 0.7 Å towards the defect's site.", "No starting structure put a second hole into the first one's distortion, so a state with two may lie lower than any here, which would deepen its level or add one.", "The level (+1/0) lies so near the valence-band top that the charge +1 may not be stable."]}, "run_times": {"this_property": ["Our DFT code, r²SCAN single point (16 atoms, 24 k-points): 19 s on 4 vCPUs (AMD EPYC).", "Our DFT code, HSE06 single point (16 atoms, 40 k-points): 87 s on 32 vCPUs (AMD EPYC).", "Our DFT code, r²SCAN single point with band energies (16 atoms, 54 k-points, bands at 4 k-points): 24 s on 4 vCPUs (AMD EPYC).", "Our DFT code, r²SCAN DFPT Γ-point phonons, permittivity and Born charges with their ground state (16 atoms, 80 k-points, 363-point k-mesh for the density and further k-points of its own for the field's response): 12 s on one H100 GPU.", "Our DFT code, r²SCAN DFPT Γ-point phonons with their ground state (16 atoms, 240 k-points): 2.5 min on 16 vCPUs (AMD EPYC).", "pydefect, finite-size charge corrections, 21 runs: 2 to 4 s each on 4 vCPUs, summing to 53 s.", "Its runs, timed or not, include those on the perfect crystal, and the semilocal search for the defect's structures."]}}